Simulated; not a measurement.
{"formula": "ZrTaNb", "space_group": "Imma", "property": "relaxed structure and formation energy", "method": {"name": "r²SCAN", "program": "dft", "known_error": "On alloys and other crystals with few anions or none in our tests, it missed measured formation enthalpies by 0.05 eV per atom and volumes by 1.5% on average. Its competing phases and elements may have used any of our builds. Put on one zero, their energies agreed within 0.13 meV per atom in nine of ten, but about one magnetic run in fifty ended in another state."}, "notes": ["A learned potential took the relaxation's first steps, and DFT finished it. No distortion of lower symmetry was looked for, except any that an order of spins or orbitals brings, so the crystal may be unstable against one.", "The values with spin–orbit coupling rest on a further run, with no atom moved. All the others leave it out.", "The hull is built from a list of measured and predicted phases of these elements, in the same method. Most of those were relaxed by a learned potential and then loosely by DFT, which in a few left the potential's cell as it was.", "In our tests the cohesive energies of 22 transition metals missed by 0.4 eV per atom on average, and a compound carries its elements' errors in proportion.", "The states at the Fermi level are averaged over about 0.1 eV.", "The formation energy is relative to ω-Zr (lower in r²SCAN than its usual form), bcc Ta and bcc Nb.", "Our list of phases has no other structure of this formula, so none was compared."], "structure": {"cell": {"a": 5.371, "b": 5.695, "c": 7.913}, "sites": [["Zr", "4e", 0, 0.25, 0.6255], ["Ta", "4a", 0, 0, 0], ["Nb", "4c", 0.25, 0.25, 0.25]], "relaxed_in": "r²SCAN", "before_relaxation": {"source": "a calculated one from the Alexandria database", "space_group": "Imma", "cell": {"a": 5.446, "b": 5.678, "c": 7.891}, "sites": [["Zr", "4e", 0, 0.25, 0.6255], ["Ta", "4a", 0, 0, 0], ["Nb", "4c", 0.25, 0.25, 0.25]]}}, "values": {"formation_energy_eV_per_atom": 0.066, "energy_above_hull_meV_per_atom": 70, "cohesive_energy_eV_per_atom": 6.63, "band_gap_eV": 0.0, "states_at_fermi_level_per_eV_per_atom": 1.76, "unenhanced_sommerfeld_coefficient_mJ_per_K2_per_mol_of_atoms": 4.14, "density_g_per_cm3": 10.02, "volume_Å3_per_atom": 20.17, "magnetic_order": "none", "formation_energy_with_spin_orbit_eV_per_atom": 0.06, "band_gap_with_spin_orbit_eV": 0.0, "states_at_fermi_level_with_spin_orbit_per_eV_per_atom": 1.7, "dimensions_of_bonding": 3, "is_polar": false, "nearest_neighbours_Å": {"Nb–Nb": 2.69, "Ta–Nb": 2.78, "Zr–Ta": 3.2}, "neighbours": {"Zr": "6 Ta (4 at 3.20 and 2 at 3.29 Å), 6 Nb (2 at 3.26 and 4 at 3.30 Å) and 4 Zr (2 at 3.33 and 2 at 3.47 Å)", "Ta": "4 Nb at 2.78 Å, 2 Ta at 2.85 Å and 6 Zr (4 at 3.20 and 2 at 3.29 Å) [icosahedron]", "Nb": "2 Nb at 2.69 Å, 4 Ta at 2.78 Å and 6 Zr (2 at 3.26 and 4 at 3.30 Å) [icosahedron]"}, "lowest_mixture_of_other_formulas": [{"formula": "Ta2Nb3", "space_group": "C2/m", "share_of_atoms": 0.556, "formation_energy_eV_per_atom": -0.005, "structure_is_by_analogy": true}, {"formula": "Zr", "share_of_atoms": 0.333}, {"formula": "Ta", "space_group": "P-42_1m", "share_of_atoms": 0.111, "formation_energy_eV_per_atom": -0.01, "lies_below_the_elements_reference": true, "structure_is_from": "the Materials Project"}], "energy_above_that_mixture_meV_per_atom": 70}, "notes_on_the_results": {"notes": ["No lower state came from starting with parallel or opposed spins. The first, coarse run had moments, which died in the relaxation."]}, "run_times": {"relaxation_and_ground_state": ["The learned potential PET-MAD, first guess at the structure, which DFT may not use (6 atoms): 12 s on 4 vCPUs (AMD EPYC).", "r²SCAN single point, 14 runs: from 7 s (6 atoms, 320 k-points, light settings) to 42 s (12 atoms, 144 k-points, spin-polarised, light settings) on 4 vCPUs (Intel Xeon), summing to 5.4 min.", "r²SCAN single point, 3 runs (spin-polarised, light settings): from 11 s (6 atoms, 288 k-points) to 14 s (12 atoms, 144 k-points) on 16 vCPUs, summing to 37 s.", "r²SCAN relaxation, 2 runs (6 atoms, 300 k-points, spin-polarised, 7 steps): 15 to 16 s each on 16 vCPUs (AMD EPYC).", "r²SCAN single point with band energies (6 atoms, 384 k-points, bands at 280 k-points): 10 s on 16 vCPUs (Intel Xeon).", "r²SCAN single point with density of states (6 atoms, 180 k-points, 1,440-point k-mesh for the density of states): 13 s on 4 vCPUs (Intel Xeon).", "r²SCAN+SOC single point with density of states (6 atoms, 180 k-points, 1,440-point k-mesh for the density of states): 29 s on 16 vCPUs (Intel Xeon).", "Together these used 52 vCPU-minutes."]}}